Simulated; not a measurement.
{"formula": "MgSiAsP", "space_group": "Cc", "property": "elastic stiffness", "method": {"name": "r²SCAN, from the stresses under strains of about 1% with the atoms relaxed, at 0 K", "program": "dft", "known_error": "In our tests of r²SCAN on semiconductors and insulators without moments, the bulk modulus was typically 6% from the measured one (167 crystals), and the shear modulus 4%, mostly too high (57)."}, "notes": ["The constants are the independent ones, in Voigt's notation, with x along a and y in the plane of a and b.", "The first three moduli are a polycrystal's, as Hill's means of Reuss's and Voigt's bounds, and they give the sound speeds and the Debye temperature. The hydrostatic bulk modulus is a single crystal's, in the limit of zero pressure. The minimum conductivity is Cahill's estimate of what vibrations alone would carry in the same solid fully disordered, at high temperature, and isn't the crystal's.", "An elastically stable crystal can still have unstable vibrations.", "The remaining notes are on the crystal's structure and ground state.", "The gap in r²SCAN is typically 20 to 30% too narrow, by our tests."], "structure": {"cell": {"a": 8.232, "b": 8.231, "c": 6.595, "beta": 127.79}, "sites": [["Mg", "4a", 0, 0.1316, 0], ["Si", "4a", 0.0119, 0.3803, 0.4997], ["As", "4a", 0.152, 0.1431, 0.7497], ["P", "4a", 0.1127, 0.3967, 0.2502]], "relaxed_in": "r²SCAN", "starting_structure": "a calculated one from the Open Quantum Materials Database"}, "values": {"bulk_modulus_GPa": 72.1, "shear_modulus_GPa": 34.8, "young_modulus_GPa": 90.0, "poisson_ratio": 0.29, "elastically_stable": true, "elastic_constants_GPa": {"C11": 123, "C12": 43.6, "C13": 60.0, "C22": 123, "C23": 60.0, "C33": 82.4, "C44": 51.9, "C55": 51.9, "C66": 34.0, "C15": -0.1, "C25": -0.1, "C35": -1.2, "C46": -0.9}, "density_g_per_cm3": 2.98, "hydrostatic_bulk_modulus_GPa": 71.3, "bulk_modulus_bounds_GPa": [71.3, 72.8], "shear_modulus_bounds_GPa": [31.2, 38.5], "universal_anisotropy_index": 1.2, "bulk_over_shear_modulus": 2.07, "young_moduli_along_x_y_z_GPa": [79.2, 79.1, 39.1], "linear_compressibilities_along_x_y_z_per_TPa": [3.43, 3.44, 7.13], "longitudinal_sound_speed_km_per_s": 6.31, "transverse_sound_speed_km_per_s": 3.42, "mean_sound_speed_km_per_s": 3.82, "debye_temperature_K": 405, "minimum_lattice_thermal_conductivity_W_per_m_K": 0.93}, "ground_state": {"method": "r²SCAN", "program": "dft", "energy_above_hull_meV_per_atom": 2, "magnetic_order": "none"}, "run_times": {"this_property": ["r²SCAN relaxation in a fixed cell for the elastic constants, 9 runs (8 atoms, 5×5×5 k-mesh): from 6 s (2 steps) to 41 s (5 steps) on 16 vCPUs, summing to 2.9 min."]}}